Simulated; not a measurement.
{"formula": "Y2O2(SO4)", "space_group": "C2/c", "property": "infrared spectrum", "method": {"name": "r²SCAN, from the harmonic vibrations at Γ and the Born charges", "program": "dft", "known_error": "In our tests of r²SCAN on 200 measured infrared and Raman lines of 41 crystals, half of the frequencies were within 1.6% and nine in ten within 7%, soft ones worst, but no intensity was compared with a measurement."}, "notes": ["By symmetry, the optical modes are 13Ag + 14Bg, seen in Raman spectra alone; and 12Au + 12Bu, seen in infrared spectra alone.", "Only a few kinds of bond are examined in naming a mode's motion, so it may also stretch others.", "The lines are at their harmonic, transverse frequencies. Stability away from Γ wasn't calculated. Intensities are areas, averaged over directions and for a mole of the formula as it's written. A relative one has the largest as 100, and is null where symmetry forbids the line. Brackets give the direction of the field that is absorbed. Only the main shares of the kinetic energy are given.", "The remaining notes are on the crystal's structure and ground state.", "The gap in r²SCAN is typically 20 to 30% too narrow, by our tests."], "caution": "Some of these results are doubtful; see the notes after them.", "values": {"infrared_active_lines": 24, "strongest_line_cm-1": 362, "its_intensity_km_per_mol": 1060, "total_intensity_km_per_mol": 6875, "highest_polar_longitudinal_frequency_cm-1": 1240, "lines": [{"frequency_cm-1": 94, "symmetry": "Au (∥ b)", "relative_intensity": 6, "raman_active": false, "kinetic_energy": "Y 64%, O 29%"}, {"frequency_cm-1": 120, "symmetry": "Bg", "relative_intensity": null, "raman_active": true, "kinetic_energy": "Y 79%, O 17%"}, {"frequency_cm-1": 122, "symmetry": "Bu (⊥ b)", "relative_intensity": 14, "raman_active": false, "kinetic_energy": "Y 54%, O 32%"}, {"frequency_cm-1": 142, "symmetry": "Au (∥ b)", "relative_intensity": 8, "raman_active": false, "kinetic_energy": "O 52%, Y 38%"}, {"frequency_cm-1": 145, "symmetry": "Ag", "relative_intensity": null, "raman_active": true, "kinetic_energy": "Y 96%"}, {"frequency_cm-1": 152, "symmetry": "Bu (⊥ b)", "relative_intensity": 8, "raman_active": false, "kinetic_energy": "Y 67%, O 26%"}, {"frequency_cm-1": 153, "symmetry": "Bg", "relative_intensity": null, "raman_active": true, "kinetic_energy": "O 59%, S 26%", "motion": "shifts SO₄ groups"}, {"frequency_cm-1": 167, "symmetry": "Ag", "relative_intensity": null, "raman_active": true, "kinetic_energy": "Y 86%"}, {"frequency_cm-1": 177, "symmetry": "Bg", "relative_intensity": null, "raman_active": true, "kinetic_energy": "Y 78%, O 17%"}, {"frequency_cm-1": 179, "symmetry": "Au (∥ b)", "relative_intensity": 4, "raman_active": false, "kinetic_energy": "O 77%, Y 22%", "motion": "turns SO₄ groups"}, {"frequency_cm-1": 180, "symmetry": "Ag", "relative_intensity": null, "raman_active": true, "kinetic_energy": "O 63%, S 27%", "motion": "shifts SO₄ groups"}, {"frequency_cm-1": 183, "symmetry": "Bu (⊥ b)", "relative_intensity": 25, "raman_active": false, "kinetic_energy": "O 54%, Y 31%"}, {"frequency_cm-1": 190, "symmetry": "Ag", "relative_intensity": null, "raman_active": true, "kinetic_energy": "O 90%", "motion": "turns SO₄ groups"}, {"frequency_cm-1": 195, "symmetry": "Bg", "relative_intensity": null, "raman_active": true, "kinetic_energy": "O 82%", "motion": "turns SO₄ groups"}, {"frequency_cm-1": 200, "symmetry": "Bg", "relative_intensity": null, "raman_active": true, "kinetic_energy": "O 62%, S 20%, Y 18%", "motion": "shifts SO₄ groups"}, {"frequency_cm-1": 213, "symmetry": "Bu (⊥ b)", "relative_intensity": 5, "raman_active": false, "kinetic_energy": "O 95%", "motion": "turns SO₄ groups"}, {"frequency_cm-1": 219, "symmetry": "Bu (⊥ b)", "relative_intensity": 6, "raman_active": false, "kinetic_energy": "O 88%", "motion": "turns SO₄ groups"}, {"frequency_cm-1": 234, "symmetry": "Bg", "relative_intensity": null, "raman_active": true, "kinetic_energy": "Y 94%"}, {"frequency_cm-1": 244, "symmetry": "Ag", "relative_intensity": null, "raman_active": true, "kinetic_energy": "Y 95%"}, {"frequency_cm-1": 254, "symmetry": "Au (∥ b)", "relative_intensity": 0, "raman_active": false, "kinetic_energy": "Y 95%"}, {"frequency_cm-1": 267, "symmetry": "Bg", "relative_intensity": null, "raman_active": true, "kinetic_energy": "O 97%", "motion": "turns SO₄ groups"}, {"frequency_cm-1": 322, "symmetry": "Au (∥ b)", "relative_intensity": 69, "raman_active": false, "kinetic_energy": "O 88%", "motion": "stretches Y–O"}, {"frequency_cm-1": 343, "symmetry": "Ag", "relative_intensity": null, "raman_active": true, "kinetic_energy": "O 99%", "motion": "stretches Y–O"}, {"frequency_cm-1": 362, "symmetry": "Bu (⊥ b)", "relative_intensity": 100, "raman_active": false, "kinetic_energy": "O 89%", "motion": "stretches Y–O"}, {"frequency_cm-1": 376, "symmetry": "Bg", "relative_intensity": null, "raman_active": true, "kinetic_energy": "O 94%", "motion": "stretches Y–O"}, {"frequency_cm-1": 405, "symmetry": "Bu (⊥ b)", "relative_intensity": 26, "raman_active": false, "kinetic_energy": "O 94%", "motion": "stretches Y–O"}, {"frequency_cm-1": 412, "symmetry": "Au (∥ b)", "relative_intensity": 46, "raman_active": false, "kinetic_energy": "O 94%", "motion": "stretches Y–O"}, {"frequency_cm-1": 441, "symmetry": "Ag", "relative_intensity": null, "raman_active": true, "kinetic_energy": "O 98%", "motion": "stretches Y–O"}, {"frequency_cm-1": 469, "symmetry": "Au (∥ b)", "relative_intensity": 0, "raman_active": false, "kinetic_energy": "O 98%", "motion": "bends SO₄ groups"}, {"frequency_cm-1": 475, "symmetry": "Ag", "relative_intensity": null, "raman_active": true, "kinetic_energy": "O 99%", "motion": "stretches Y–O"}, {"frequency_cm-1": 481, "symmetry": "Bg", "relative_intensity": null, "raman_active": true, "kinetic_energy": "O 98%", "motion": "stretches Y–O"}, {"frequency_cm-1": 485, "symmetry": "Au (∥ b)", "relative_intensity": 0, "raman_active": false, "kinetic_energy": "O 99%", "motion": "bends SO₄ groups"}, {"frequency_cm-1": 486, "symmetry": "Bu (⊥ b)", "relative_intensity": 37, "raman_active": false, "kinetic_energy": "O 92%", "motion": "stretches Y–O"}, {"frequency_cm-1": 497, "symmetry": "Ag", "relative_intensity": null, "raman_active": true, "kinetic_energy": "O 100%", "motion": "bends SO₄ groups"}, {"frequency_cm-1": 500, "symmetry": "Ag", "relative_intensity": null, "raman_active": true, "kinetic_energy": "O 100%", "motion": "bends SO₄ groups"}, {"frequency_cm-1": 524, "symmetry": "Bg", "relative_intensity": null, "raman_active": true, "kinetic_energy": "O 96%", "motion": "stretches Y–O"}, {"frequency_cm-1": 544, "symmetry": "Au (∥ b)", "relative_intensity": 0, "raman_active": false, "kinetic_energy": "O 97%", "motion": "stretches Y–O"}, {"frequency_cm-1": 597, "symmetry": "Au (∥ b)", "relative_intensity": 10, "raman_active": false, "kinetic_energy": "O 72%, S 27%", "motion": "bends SO₄ groups"}, {"frequency_cm-1": 600, "symmetry": "Ag", "relative_intensity": null, "raman_active": true, "kinetic_energy": "O 71%, S 29%", "motion": "bends SO₄ groups"}, {"frequency_cm-1": 610, "symmetry": "Bu (⊥ b)", "relative_intensity": 8, "raman_active": false, "kinetic_energy": "O 75%, S 24%", "motion": "bends SO₄ groups"}, {"frequency_cm-1": 643, "symmetry": "Bg", "relative_intensity": null, "raman_active": true, "kinetic_energy": "O 79%, S 21%", "motion": "bends SO₄ groups"}, {"frequency_cm-1": 645, "symmetry": "Bg", "relative_intensity": null, "raman_active": true, "kinetic_energy": "O 81%, S 18%", "motion": "bends SO₄ groups"}, {"frequency_cm-1": 649, "symmetry": "Bu (⊥ b)", "relative_intensity": 9, "raman_active": false, "kinetic_energy": "O 81%, S 19%", "motion": "bends SO₄ groups"}, {"frequency_cm-1": 993, "symmetry": "Au (∥ b)", "relative_intensity": 5, "raman_active": false, "kinetic_energy": "O 98%", "motion": "stretches S–O symmetrically"}, {"frequency_cm-1": 1003, "symmetry": "Ag", "relative_intensity": null, "raman_active": true, "kinetic_energy": "O 99%", "motion": "stretches S–O symmetrically"}, {"frequency_cm-1": 1048, "symmetry": "Bu (⊥ b)", "relative_intensity": 89, "raman_active": false, "kinetic_energy": "O 57%, S 43%", "motion": "stretches S–O antisymmetrically"}, {"frequency_cm-1": 1115, "symmetry": "Au (∥ b)", "relative_intensity": 84, "raman_active": false, "kinetic_energy": "O 59%, S 41%", "motion": "stretches S–O antisymmetrically"}, {"frequency_cm-1": 1116, "symmetry": "Ag", "relative_intensity": null, "raman_active": true, "kinetic_energy": "O 61%, S 39%", "motion": "stretches S–O antisymmetrically"}, {"frequency_cm-1": 1141, "symmetry": "Bg", "relative_intensity": null, "raman_active": true, "kinetic_energy": "O 56%, S 44%", "motion": "stretches S–O antisymmetrically"}, {"frequency_cm-1": 1177, "symmetry": "Bg", "relative_intensity": null, "raman_active": true, "kinetic_energy": "O 55%, S 45%", "motion": "stretches S–O antisymmetrically"}, {"frequency_cm-1": 1178, "symmetry": "Bu (⊥ b)", "relative_intensity": 88, "raman_active": false, "kinetic_energy": "O 55%, S 45%", "motion": "stretches S–O antisymmetrically"}]}, "structure": {"cell": {"a": 13.374, "b": 4.154, "c": 8.022, "beta": 108.01}, "sites": [["Y", "8f", 0.1718, 0.0092, 0.0847], ["S", "4e", 0, 0.4443, 0.25], ["O", "8f", 0.0002, 0.2322, 0.3996], ["O", "8f", 0.095, 0.3557, 0.7986], ["O", "8f", 0.2453, 0.4807, 0.623]], "relaxed_in": "r²SCAN", "starting_structure": "a calculated one from the Open Quantum Materials Database"}, "ground_state": {"method": "r²SCAN", "program": "dft", "energy_above_hull_meV_per_atom": 0, "magnetic_order": "none"}, "notes_on_the_results": {"notes": ["The second strongest line, at 1048 cm⁻¹, is 89% as strong as the strongest, so a small error could make them change places.", "The Born charges, as means over directions and each element's atoms, are 3.82 for Y, 3.87 for S and −1.92 for O. A line's dipole needn't follow from the mean Born charges, since their principal values run from −2.78 to −1.03 for O."]}, "run_times": {"this_property": ["r²SCAN DFPT Γ-point phonons, permittivity and Born charges with their ground state (18 atoms, 60 k-points, further k-points of its own for the field's response): 31 s on 16 vCPUs (AMD EPYC)."]}}